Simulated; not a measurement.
{"formula": "K2VPN4", "space_group": "I-4", "property": "band gap", "method": {"name": "HSE06, without phonons or spin–orbit coupling, but for the values that name the coupling", "program": "dft", "known_error": "In our tests on 150 semiconductors to which it gave 1 to 4 eV, HSE06 missed the measured gap by 0.3 eV on average, and was up to about 1 eV too narrow in ionic ones."}, "notes": ["HSE06's band edges were sought on its k-mesh, at points where the ground state's bands lie at or near their edges, and where its own levels pointed to a narrower gap. So a place that symmetry doesn't fix is usually taken from those bands, and is only rough.", "Coordinates of k are in the reciprocal axes of the conventional cell."], "values": {"band_gap_eV": 2.5, "gap_type": "indirect", "valence_top_at": "Γ", "conduction_bottom_at": "near k = (0.21, 0.66, 0)", "least_direct_gap_eV": 2.67, "least_direct_gap_at": "Γ", "band_gap_with_spin_orbit_eV": 2.48}, "structure": {"cell": {"a": 5.468, "c": 7.749}, "sites": [["K", "2a", 0, 0, 0], ["K", "2c", 0, 0.5, 0.25], ["V", "2b", 0, 0, 0.5], ["P", "2d", 0, 0.5, 0.75], ["N", "8g", 0.0621, 0.2624, 0.6307]], "relaxed_in": "r²SCAN", "starting_structure": "a calculated one from the Open Quantum Materials Database"}, "ground_state": {"method": "r²SCAN", "program": "dft", "energy_above_hull_meV_per_atom": 0, "band_gap_eV": 1.74, "magnetic_order": "none"}, "notes_on_the_results": {"notes": ["The gap with spin–orbit coupling is HSE06's, less the 0.02 eV that the coupling takes from the gap in r²SCAN on this structure."]}, "run_times": {"this_property": ["HSE06 single point with band energies (8 atoms, 75 k-points, bands at 7 k-points): 19 s on 16 vCPUs (Intel Xeon).", "r²SCAN+SOC single point with band energies (8 atoms, 75 k-points, with a search for the band edges over many further k-points): 31 s on 16 vCPUs (Intel Xeon).", "Together these used 13 vCPU-minutes.", "Of these, the runs added for a study of the band edges with spin–orbit coupling (methods run: r²SCAN+SOC) used 8.3 vCPU-minutes.", "A calculation may also rest on runs that weren't added for it."]}}